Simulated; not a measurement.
{"formula": "AgPb2BrCl4", "space_group": "C2/m", "property": "refractive index and optical absorption", "method": {"name": "r²SCAN with spin–orbit coupling, by independent particles, with the shift that would give HSE06's gap without the coupling, and without excitons, local fields or phonons", "program": "dft", "known_error": "In our tests it missed 15 measured gaps of compounds of Tl, Pb or Bi by 0.4 eV on average, mostly too low, and eight refractive indices were 4% too high."}, "notes": ["Each transition is smeared by 0.1 eV, which limits how well an onset is placed.", "In our tests on five halides of Tl or Pb, HSE06's gap with the coupling was 0.4 to 1.0 eV narrower than the measured one.", "The remaining notes are on the crystal's structure and ground state.", "r²SCAN+rVV10 puts Cu's and Ag's filled d levels too high, so such a compound's gap is typically 1 to 2 eV too narrow, and can close.", "With spin–orbit coupling a gap in r²SCAN+rVV10 is usually too narrow, so it needn't be nearer the real one than the gap without."], "caution": "The crystal's structure or ground state is in some doubt; see the notes after the results.", "structure": {"cell": {"a": 12.643, "b": 4.143, "c": 8.323, "beta": 111.07}, "sites": [["Ag", "2a", 0, 0, 0], ["Pb", "4i", 0.1833, 0, 0.7108], ["Br", "2d", 0, 0.5, 0.5], ["Cl", "4i", 0.1679, 0, 0.3207], ["Cl", "4i", 0.3706, 0, 0.0513]], "relaxed_in": "r²SCAN+rVV10", "starting_structure": "a calculated one from the Alexandria database"}, "values": {"refractive_index_at_long_wavelengths": 2.26, "electronic_permittivity": 5.12, "refractive_index_at_589_nm": 2.38, "refractive_index_at_589_nm_by_polarisation": {"at 28° from c": 2.26, "at 49° from a": 2.42, "along b": 2.45}, "birefringence_at_long_wavelengths": 0.155, "birefringence_at_589_nm": 0.185, "abbe_number": 14, "onset_of_direct_absorption_at_1_per_μm_eV": 3.48, "onset_above_band_gap_eV": 0.33, "onset_of_direct_absorption_at_10_per_μm_eV": 3.79, "direct_absorption_at_589_nm_per_μm": 0, "efficiency_of_an_ideal_solar_cell_0.5_μm_thick_by_direct_absorption_percent": 1.3}, "ground_state": {"method": "r²SCAN+rVV10", "program": "dft", "energy_above_hull_meV_per_atom": 26, "magnetic_order": "none"}, "notes_on_the_results": {"notes": ["Every transition is moved up by 0.82 eV, which without the coupling would make the least direct gap 4.05 eV, as in HSE06. The coupling narrows r²SCAN's least direct gap by 0.70 eV, to 2.54 eV, which the shift makes 3.36 eV. It narrows r²SCAN's band gap by 0.70 eV, and the same change turns the 3.86 eV in HSE06 into 3.15 eV.", "Some polarisation reaches 1 per μm at 3.45 eV, and at 3.54 eV all of them do, a spread of 0.09 eV. The first polarisation lies along c and the last perpendicular to the bc plane, 88° apart.", "Up to 10 eV, the mean ε₂, smoothed by 0.1 eV, has peaks of 5.8 at 4.4 eV and 7.3 at 5.9 eV.", "Sunlight (AM1.5G) offers 1.2 mA/cm² above the band gap of 3.15 eV, of which a film 500 nm thick on a mirror, with no reflection at its front, absorbs 0.5 by direct transitions. With only the radiative loss of a perfect absorber with that gap, a film's efficiency would be 1.3%.", "Without the coupling, by the same functional and shift, absorption would reach 1 per μm at 4.25 eV, which is 0.39 eV above its band gap of 3.86 eV; the index at 589 nm would be 2.29; the Abbe number would be 19.5; a film's efficiency would be 0.0%.", "The remaining notes are on the crystal's structure and ground state.", "The crystal's relaxation moved far from the starting structure."]}, "run_times": {"this_property": ["r²SCAN single point, 2 runs (8 atoms): 6 s (60 k-points) and 15 s (225 k-points) on 4 vCPUs (Intel Xeon).", "r²SCAN single point with band energies, 2 runs (8 atoms, 60 k-points): 11 s (bands at 46 k-points) and 16 s (bands at 88 k-points) on 4 vCPUs (Intel Xeon).", "HSE06 single point with band energies (8 atoms, 30 k-points, bands at 9 k-points): 7 s on 16 vCPUs (AMD EPYC).", "r²SCAN+SOC single point with band energies (8 atoms, 60 k-points, with a search for the band edges over many further k-points): 7 s on 16 vCPUs (Intel Xeon).", "r²SCAN+SOC single point with independent-particle optics (8 atoms, 108 k-points, 2,916-point k-mesh for the optics, 158 bands): 11 min on 16 vCPUs (Intel Xeon).", "r²SCAN single point with independent-particle optics (8 atoms, 108 k-points, 2,916-point k-mesh for the optics, 79 bands): 74 s on 16 vCPUs (Intel Xeon).", "r²SCAN single point with independent-particle optics (8 atoms, 108 k-points, 79 bands, k·p interpolation between the k-points): 34 s on 4 vCPUs (Intel Xeon).", "Together these used 3.5 vCPU-hours."]}}